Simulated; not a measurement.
{"formula": "NbNi5", "space_group": "F-43m", "property": "relaxed structure and formation energy", "method": {"name": "r²SCAN", "program": "dft", "known_error": "On magnetic metals in our tests, it missed measured formation enthalpies by 0.08 eV per atom and volumes by 2% on average. Its competing phases and elements may have used one too. Put on one zero, their energies agreed within 0.13 meV per atom in nine of ten, but about one magnetic run in fifty ended in another state."}, "notes": ["A learned potential took the relaxation's first steps, and DFT finished it. No distortion of lower symmetry was looked for, except any that an order of spins or orbitals brings, so the crystal may be unstable against one.", "The hull is built from a list of measured and predicted phases of these elements, in the same method. Most of those were relaxed by a learned potential and then loosely by DFT, which in a few left the potential's cell as it was.", "In our tests the cohesive energies of 22 transition metals missed by 0.4 eV per atom on average, and a compound carries its elements' errors in proportion.", "The states at the Fermi level are averaged over about 0.1 eV.", "A label such as Ni1 counts that element's sites, in the structure's order.", "The formation energy is relative to bcc Nb and ferromagnetic fcc Ni.", "Our list of phases has no other structure of this formula, so none was compared."], "caution": "Some of these results are doubtful; see the notes after them.", "values": {"formation_energy_eV_per_atom": -0.177, "energy_above_hull_meV_per_atom": 11, "cohesive_energy_eV_per_atom": 5.13, "band_gap_eV": 0.0, "states_at_fermi_level_per_eV_per_atom": 0.59, "unenhanced_sommerfeld_coefficient_mJ_per_K2_per_mol_of_atoms": 1.4, "density_g_per_cm3": 9.21, "volume_Å3_per_atom": 11.61, "magnetic_order": "ferromagnetic", "kind_of_order_is_decided_in_this_method": false, "net_moment_μB_per_formula_unit": 0.74, "dimensions_of_bonding": 3, "is_polar": false, "nearest_neighbours_Å": {"Ni–Ni": 2.3, "Nb–Ni": 2.71}, "neighbours": {"Nb": "16 Ni (12 at 2.71 and 4 at 2.83 Å)", "Ni1": "12 Ni at 2.71 Å and 4 Nb at 2.83 Å", "Ni2": "9 Ni (3 at 2.30, 3 at 2.32 and 3 at 2.71 Å) and 3 Nb at 2.71 Å [icosahedron]"}, "lowest_mixture_of_other_formulas": [{"formula": "NbNi3", "space_group": "Pmmn", "share_of_atoms": 0.667, "formation_energy_eV_per_atom": -0.281, "structure_is_from": "the Materials Project"}, {"formula": "Ni", "share_of_atoms": 0.333}], "energy_above_that_mixture_meV_per_atom": 11}, "structure": {"cell": {"a": 6.532}, "sites": [["Nb", "4a", 0, 0, 0], ["Ni", "4c", 0.25, 0.25, 0.25], ["Ni", "16e", 0.6243, 0.6243, 0.6243]], "relaxed_in": "r²SCAN", "before_relaxation": {"source": "a calculated one from the Alexandria database", "space_group": "F-43m", "cell": {"a": 6.605}, "sites": [["Nb", "4a", 0, 0, 0], ["Ni", "4c", 0.25, 0.25, 0.25], ["Ni", "16e", 0.6244, 0.6244, 0.6244]]}}, "notes_on_the_results": {"notes": ["The relaxed crystal is itself among the listed phases, one from Alexandria.", "The magnetic order is undecided, since the lowest states are too close to rank with confidence. DFT often gives a metal weak moments that the real one lacks, so this one's may not be real."]}, "run_times": {"relaxation_and_ground_state": ["The learned potential PET-OMat, first guess at the structure, which DFT may not use (6 atoms): 8 s on 4 vCPUs (AMD EPYC).", "r²SCAN single point, 10 runs: from 5 s (6 atoms, 9×9×9 k-mesh, light settings) to 36 s (12 atoms, 432 k-points, spin-polarised, light settings) on 4 vCPUs (AMD EPYC), summing to 2.5 min.", "r²SCAN single point, 2 runs (12 atoms, 432 k-points, spin-polarised, light settings): 16 to 19 s each on 16 vCPUs (AMD EPYC).", "r²SCAN relaxation (6 atoms, 8×8×8 k-mesh, spin-polarised, 5 steps): 14 s on 4 vCPUs (AMD EPYC).", "r²SCAN single point with band energies (6 atoms, 11×11×11 k-mesh, bands at 108 k-points, spin-polarised): 19 s on 4 vCPUs (AMD EPYC).", "Together these used 22 vCPU-minutes."]}}